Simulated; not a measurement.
{"formula": "BiSb3S6", "space_group": "P2_1/m", "property": "vacancy", "of": {"defect": "S vacancy", "site": ["S", "2e", 0.7844, 0.25, 0.7751], "charge": 0}, "method": {"name": "r²SCAN+rVV10 supercell, relaxed in a fixed cell", "program": "dft", "known_error": "In 25 pure metals the vacancy's energy was 0.3 eV from the measured one on average and up to 1.1 eV off, and five vacancies other than O's in compounds with a gap were 0.2 to 1.1 eV too low; no alloy or metallic compound was checked, and of magnetic compounds only two oxides, whose O vacancies were 0.3 and 0.9 eV too high."}, "notes": ["It is in a supercell of 60 atoms that repeats every 11.3 Å.", "In the compound the chemical potential of S is at most its element's, and wherever it is lower, the vacancy costs less by as much.", "Only the neutral defect was calculated, though in a crystal with a gap a charged one may cost less.", "An element's sites are numbered in the order in which the structure lists them.", "The values leave out spin–orbit coupling.", "The remaining notes are on the crystal's structure and ground state.", "Without spin–orbit coupling, a narrow gap in r²SCAN+rVV10 of a compound of Sb, Te, Hg or Tl can be too wide as well as too narrow.", "With spin–orbit coupling a gap in r²SCAN+rVV10 is usually too narrow, so it needn't be nearer the real one than the gap without."], "structure": {"cell": {"a": 11.314, "b": 3.868, "c": 11.591, "beta": 100.21}, "sites": [["Bi", "2e", 0.1803, 0.25, 0.0144], ["Sb", "2e", 0.3419, 0.25, 0.4112], ["Sb", "2e", 0.5783, 0.25, 0.1589], ["Sb", "2e", 0.9665, 0.25, 0.6916], ["S", "2e", 0.1245, 0.25, 0.4525], ["S", "2e", 0.2715, 0.25, 0.7945], ["S", "2e", 0.62, 0.25, 0.4437], ["S", "2e", 0.6159, 0.25, 0.9572], ["S", "2e", 0.7844, 0.25, 0.7751], ["S", "2e", 0.9591, 0.25, 0.1152]], "relaxed_in": "r²SCAN+rVV10", "starting_structure": "a calculated one from the Alexandria database"}, "values": {"formation_energy_with_its_atom_put_in_its_element_eV": 1.49, "the_same_with_no_atom_moved_eV": 1.88, "element_as": "orthorhombic S₈ (space group Fddd)", "change_of_net_moment_muB": 0.0}, "ground_state": {"method": "r²SCAN+rVV10", "program": "dft", "energy_above_hull_meV_per_atom": 22, "magnetic_order": "none"}, "notes_on_the_results": {"notes": ["Of the sites that DFT relaxed, the cheapest is S5.", "Relaxing moves the nearest atom, Sb, by 0.47 Å inwards. The distances that shorten by 0.4 Å or more, to under 3.6 Å, are 2 Sb–Sb from 3.98 to 3.47 Å.", "The crystal's gap in r²SCAN+rVV10 is 0.98 eV, and the vacancy leaves no level deep in it, and no free electrons or holes. Its filled levels lie up to about 0.2 eV above the valence band, so any electrons that it frees lie there or lower.", "A learned potential (PET-OMat) gave DFT its first guesses, and found no other low minimum by pushing the atoms around this vacancy. From the undistorted crystal, DFT reached the same energy. Also relaxed: S1 from a pushed guess, 0.02 eV higher (its largest move is Sb's 0.64 Å and its shortest new contact is S–Sb at 2.49 Å); S4 from a pushed guess, 0.13 eV higher (its largest move is Bi's 0.61 Å and its shortest new contact is Bi–Sb at 3.18 Å); S6, 0.14 eV higher (its largest move is Sb's 0.40 Å and its shortest new contact is Bi–Bi at 3.15 Å); S4 from its first guess, 0.20 eV higher; S2, 0.22 eV higher; S1 from its first guess, 0.26 eV higher; S3, 0.32 eV higher."]}, "run_times": {"this_property": ["The learned potential PET-OMat, relaxations of a supercell with a vacancy (59 atoms, 6 defect positions): 71 s on 16 vCPUs (Intel Xeon).", "r²SCAN+rVV10 relaxation in a fixed cell, 16 runs (8 k-points): from 35 s (59 atoms, 9 steps) to 65 s (59 atoms, 11 steps) on 16 vCPUs (AMD EPYC), summing to 13 min.", "r²SCAN+rVV10 single point, 40 runs (59 atoms): from 17 s (8 k-points) to 78 s (36 k-points) on 16 vCPUs (AMD EPYC), summing to 24 min.", "r²SCAN+rVV10 single point, 2 runs (20 atoms): 22 s (108 k-points) and 32 s (24 k-points) on 4 vCPUs.", "Together these used 10 vCPU-hours.", "Its runs, timed or not, include those on the perfect crystal, but not any shared ones behind its element's energy."]}}